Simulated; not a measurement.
{"formula": "Sr3CaLa2Te6", "space_group": "C2/m", "property": "plasma frequency and Fermi velocity", "method": {"name": "r²SCAN+rVV10", "program": "The DFT code and BoltzTraP2 26.3.1", "known_error": "In our tests on 28 metals, its plasma frequencies missed the measured ones by 13% in the median and were mostly too high, most of all in the magnets Fe and FeSn, at 1.7 and 2.6 times the measured."}, "notes": ["BoltzTraP2 interpolated the bands from 1102 irreducible k-points. The sums over the Fermi surface are at 300 K, without spin–orbit coupling. The plasma frequency is Drude's, unscreened. All electrons are taken to have one mean free path λ, which isn't calculated. Correlations that make electrons heavier are left out."], "values": {"plasma_frequency_eV": 2.7, "rms_fermi_velocity_1e5_m_per_s": 4.85, "resistivity_times_mean_free_path_1e-16_ohm_m2": 34.1, "lowest_plasma_frequency_eV": 2.37, "highest_plasma_frequency_eV": 2.99, "resistivity_times_mean_free_path_along_best_axis_1e-16_ohm_m2": 29.1, "resistivity_times_mean_free_path_along_worst_axis_1e-16_ohm_m2": 42.4}, "structure": {"cell": {"a": 20.179, "b": 4.593, "c": 9.28, "beta": 103.77}, "sites": [["Sr", "2a", 0, 0, 0], ["Sr", "4i", 0.3333, 0, 0.664], ["Ca", "2c", 0, 0, 0.5], ["La", "4i", 0.332, 0, 0.1617], ["Te", "4i", 0.1638, 0, 0.5873], ["Te", "4i", 0.1667, 0, 0.0845], ["Te", "4i", 0.4982, 0, 0.2585]], "relaxed_in": "r²SCAN+rVV10", "starting_structure": "a calculated one from the Alexandria database"}, "ground_state": {"method": "r²SCAN+rVV10", "program": "dft", "energy_above_hull_meV_per_atom": 37, "magnetic_order": "none"}, "notes_on_the_results": {"notes": ["The plasma frequency is 2.99 eV along b, 2.70 along a and 2.37 normal to the ab plane, with a root mean square of 2.70. On their own k-mesh, these sums have 0.41 states per eV and atom at the Fermi level.", "The resistivity times λ is 29.1 × 10⁻¹⁶ Ω m² along b, 33.4 at 3° from a and 42.4 at 3° from the normal to the ab plane, with a harmonic mean of 34.1."]}, "run_times": {"this_property": ["r²SCAN+rVV10 single point with band energies, 7 runs (12 atoms, 135 k-points): from 12 s (bands at 58 k-points) to 64 s (bands at 1,102 k-points) on 16 vCPUs (AMD EPYC), summing to 4.0 min.", "BoltzTraP2, band interpolation and Boltzmann transport, 4 runs (12 atoms, 4 bands): from 2 s (58 irreducible k-points) to 7 s (1,102 irreducible k-points) on 4 vCPUs (AMD EPYC), summing to 15 s.", "Together these used 64 vCPU-minutes."]}}